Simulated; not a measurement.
{"fragment": "CH3CHC", "formula": "C3H4", "face": "Rh(100)", "about": "Part of a network of reactions for the thermal atomic layer deposition of Rh on itself. The slab was cut from the crystal at rev-vdW-DF2's lattice (a = 3.811 Å), and is 7.6 Å thick, with its lowest 60% of atoms held. In rev-vdW-DF2 its surface energy is 14% above that of the lowest face that was tried, (111). In rev-vdW-DF2's tests of this slab with Cl, CO and an adatom, a finer k-mesh than the energies' moved an energy of adsorption by up to 0.01 eV (0.6%), a wider cell (where the site was the same) by 0.007 eV (0.4%), and more held layers by 0.02 eV (1.1%), where the percentages are of those energies' mean size.", "method": "Plane-wave PAW DFT. rev-vdW-DF2 made the structures and vibrations, from starts that learned potentials proposed, and r²SCAN+rVV10, optB88-vdW and RPBE are single points on those structures. optB88-vdW is close kin to rev-vdW-DF2, so their agreement shows little, and RPBE has no dispersion, so it binds large fragments too weakly. A star marks what is adsorbed. Each fragment is alone in its cell on a clean face, where a film that grows is crowded and rough. Energies are electronic, with no zero-point energy unless they say so. The slab is Rh80, with its lowest 48 atoms held, in a cell of 1.16 nm² by 25 Å, with a dipole correction. Its k-mesh is 2×2 shifted for structures and 3×3 for energies, which are extrapolated from a Gaussian smearing of 0.2 eV. Each energy had a search for lower electronic states. rev-vdW-DF2's also tested for a magnet, and the other methods have spin only where it found one. Free molecules and solids were relaxed in rev-vdW-DF2 too, in cells and meshes of their own, and each method has one cutoff for them and the slab. Atoms count as bonded within 1.22 times the sum of their covalent radii plus 0.1 Å, and hollows of different stacking aren't told apart. Wavenumbers are with the slab held still, so by the reduced mass the stretch of a bond to one of its atoms is too low, by up to about half where that atom is much the lighter.", "search": "The learned potential PET-MAD relaxed 112 starts, which were made by docking it at random sites. It then tried 64 changes to the lowest. Another learned potential relaxed 144 more starts. DFT relaxed 2 of the proposed structures.", "known_errors": ["Against 9 binding energies of H, O and small molecules on Ru, Rh and Ir, derived from measurements, the mean absolute error was 0.33 eV (29% of the mean size) in rev-vdW-DF2, 0.49 (43%) in r²SCAN+rVV10, 0.33 (29%) in optB88-vdW and 0.29 (25%) in RPBE. In rev-vdW-DF2, all of them were too strong. RPBE's error is mostly that of NH₃ and two alkanes, which it binds too weakly or not at all. In rev-vdW-DF2, 7 differences between them of over 0.2 eV (0.61 on average) were 25% off, and 100% had the right sign. So rev-vdW-DF2 missed our pass mark (0.2 eV and 25%, with differences under 50% off and 85% right in sign). Trends between faces are barely tested. No measured case had a halogen, a precursor or a large ligand, or was on Mo or a compound.", "A random 75 early fragments were searched again, about three times as hard and from another seed. In rev-vdW-DF2 that found a state over 0.1 eV lower (3% of a mean formation energy) in 6 of them, by at most 0.8 eV. The larger ones among them had had about 50 to 65 starts on PET-MAD, where later ones have 112."], "formation_energy_eV": {"reaction": "3 CH4(g) → CH3CHC* + 4 H2(g)", "rev-vdW-DF2": 1.84, "r²SCAN+rVV10": 1.98, "optB88-vdW": 1.91, "RPBE": 2.9, "range": "1.06 eV, 49% of their mean size (0.14 eV without RPBE)", "signs": "agree"}, "in_rev-vdW-DF2": {"bonded": "C to 4 Rh; C to 1 Rh", "bonds_to_the_slab_Å": {"C1–Rh(s)": [2.1, 2.12, 2.12, 2.13], "C2–Rh(s)": [2.23]}, "own_bonds_Å": {"C1–C2": 1.42, "C2–H3": 1.1, "C2–C4": 1.51, "C4–H5": 1.1, "C4–H6": 1.1, "C4–H7": 1.1}, "bader_charge_e": -0.35, "bader_charges_e": {"C1": -0.42, "C2": -0.06, "H3": 0.04, "C4": 0.03, "H5": 0.01, "H6": 0.02, "H7": 0.02}, "work_function_eV": {"clean": 5.37, "with_it": 4.96}, "d_band_centre_of_the_bonded_atoms_when_clean_eV": -1.69, "largest_move_of_a_slab_atom_Å": 0.12, "wavenumbers_cm-1": "87 117 168 239 265 330 413 495 780 886 989 1040 1184 1327 1344 1401 1423 2902 2959 2973 2999", "structure_Å": "C1 0.00 0.00 0.99; C2 -0.61 -0.66 2.10; H3 -0.07 -1.51 2.54; C4 -1.60 -0.01 3.03; H5 -2.11 0.84 2.55; H6 -2.36 -0.73 3.36; H7 -1.08 0.35 3.93; Rh(s) -1.37 -1.36 0.12; Rh(s) -1.33 1.36 0.03; Rh(s) 1.35 -1.33 0.03; Rh(s) 1.33 1.34 0.08"}, "run_times": ["a search for a fragment's poses with the learned potential PET-MAD (87 atoms): 496 s on 16 vCPUs (AMD EPYC).", "relaxations with a learned potential, and not DFT (87 atoms): 26 s on one shared H100.", "rev-vdW-DF2 relaxation of a slab, 3 runs (80 to 87 atoms): 67 to 286 s each on 16 vCPUs (AMD EPYC, Intel Xeon).", "rev-vdW-DF2 single point on a slab, with a search for lower electronic states, 3 runs (80 to 87 atoms): 36 to 936 s each on 16 vCPUs (AMD EPYC, Intel Xeon).", "r²SCAN+rVV10 single point on a slab, with a search for lower electronic states, 2 runs (80 to 87 atoms): 157 to 590 s each on 16 vCPUs (AMD EPYC, Intel Xeon).", "optB88-vdW single point on a slab, with a search for lower electronic states, 2 runs (80 to 87 atoms): 82 to 129 s each on 16 vCPUs (Intel Xeon).", "RPBE single point on a slab, with a search for lower electronic states, 2 runs (80 to 87 atoms): 90 to 153 s each on 16 vCPUs (Intel Xeon).", "rev-vdW-DF2 force constants of an adsorbate by finite differences in the DFT code, 2 runs (87 atoms): 743 to 1,564 s each on 16 vCPUs (Intel Xeon)."]}